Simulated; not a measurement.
{"formula": "KPd2O3", "space_group": "R-3m", "property": "effective masses", "method": {"name": "r²SCAN without spin–orbit coupling or phonons, as the bare bands' conductivity masses, averaged over each edge's carriers at 300 K", "program": "The DFT code and BoltzTraP2 26.3.1"}, "notes": ["A carrier's mass is the harmonic mean over directions.", "The distance to the next band is the least at one k-point, among the states within 0.1 eV of the edge.", "Values are capped at 50 mₑ. A heavier mass is only rough, and the interpolation's noise can make it far too light.", "Coordinates of k are in the reciprocal axes of the conventional cell."], "caution": "Some of these results are doubtful; see the notes after them.", "values": {"electron_mass_mₑ": 4.1, "electron_masses_by_direction_mₑ": {"in the ab plane": 2.8, "along c": 42}, "electron_density_of_states_mass_mₑ": 13, "effective_density_of_conduction_states_at_300_K_per_cm3": 1.1e+21, "conduction_bottom_at": "near k = (0.48, 0.01, 0.06)", "distance_to_the_next_conduction_band_eV": 0.0, "hole_mass_mₑ": 2.4, "hole_masses_by_direction_mₑ": {"in the ab plane": 1.6, "along c": "over 50"}, "hole_density_of_states_mass_mₑ": 7.2, "effective_density_of_valence_states_at_300_K_per_cm3": 4.9e+20, "valence_top_at": "Γ", "distance_to_the_next_valence_band_eV": 0.0}, "structure": {"cell": {"a": 6.127, "c": 18.382}, "sites": [["K", "6c", 0, 0, 0.1706], ["Pd", "3a", 0, 0, 0], ["Pd", "9e", 0.5, 0, 0], ["O", "18h", 0.1668, 0.8332, 0.7213]], "relaxed_in": "r²SCAN", "starting_structure": "a measured one from the Crystallography Open Database"}, "ground_state": {"method": "r²SCAN", "program": "dft", "energy_above_hull_meV_per_atom": 0, "magnetic_order": "none"}, "notes_on_the_results": {"notes": ["Holes, whose edge lies at Γ: 1.63 mₑ in the ab plane and 620 along c, with a harmonic mean of 2.45. Their density-of-states mass, with all bands and valleys, is 7.24 mₑ. Two bands meet at the edge.", "HSE06 puts the conduction bottom at zone-boundary point k = (0.5, 0, 0.5), so the electrons' masses may differ from these.", "The gap of these bands, 0.64 eV, is well under HSE06's with spin–orbit coupling, 1.71, so their edges may be other states than the real ones, or have other shapes.", "The remaining notes are on the crystal's structure and ground state.", "In our tests on compounds of Rh, Ir, Pd, Pt or Au with oxygen or a halogen, so narrow a gap in r²SCAN was typically 45 to 65% narrower than HSE06's, which may itself be too wide."], "on_the_method": {"known_error": "We have no test on bands as narrow as its electrons', whose masses depend strongly on the functional, and whose real carriers often hop as small polarons."}}, "run_times": {"this_property": ["r²SCAN single point with band energies, 2 runs (12 atoms, 100 k-points): 17 s (bands at 1 k-point) and 19 s (bands at 40 k-points) on 4 vCPUs (Intel Xeon).", "r²SCAN single point with band energies, 4 runs (12 atoms, 100 k-points): from 11 s (bands at 229 k-points) to 17 s (bands at 320 k-points) on 16 vCPUs (AMD EPYC), summing to 58 s.", "BoltzTraP2, band interpolation and Boltzmann transport (12 atoms, 4 bands, 480 irreducible k-points): 6 s on 4 vCPUs (Intel Xeon).", "Together these used 18 vCPU-minutes."]}}